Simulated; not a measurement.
{"property": "adsorption energy", "adsorbate": "NH2", "adsorbate_name": "amino radical", "adsorbate_formula": "H2N", "surface": "bare β-Mo₂N(001)", "series": ["Adsorption of NHx on bare β-Mo₂N(001), changing the number of H", "Adsorption of the radicals CH3, NH2, OH and F on bare β-Mo₂N(001), changing the element", "Adsorption of NH2 on the bare (100) faces of cubic nitrides and carbides, changing the compound"], "definition": "The energy of the slab with one adsorbate, less those of the relaxed clean slab and the free adsorbate, so that a negative one means binding. It has no zero-point, thermal or spin–orbit term.", "method": "Plane-wave PAW DFT, with a dipole correction and Gaussian smearing of 0.2 eV, extrapolated to none. r²SCAN+rVV10 relaxed the slabs at a cutoff of 570 eV with a shifted 2×2 mesh, and their energies are single points with a Γ-centred 3×3 mesh. rev-vdW-DF2, vdW-DF2 and RPBE each relaxed the lowest structure and its references again, with no search of its own (so a looser form may be lower in it) and with the slab scaled to its own lattice, at 510 eV (570 for vdW-DF2). The free adsorbate is in a box, at Γ with 0.01 eV of smearing. The DFT code's cutoffs are the middle of a smooth edge, and its single points have its search for lower electronic states. The slab's runs have no spin, though r²SCAN+rVV10 would lower the clean one's free energy at this smearing by 0.04 eV by making it magnetic, which is probably an artefact.", "slab": "The slab was cut from the bulk crystal, with 4 atomic layers. The lowest 2 are held at the bulk's places. The best arrangements from annealing with the learned potential PET-MAD-S were at most 0.01 eV lower in DFT. Its cell has 64 Mo and 32 N, and one adsorbate on one side, which is 0.69 per nm².", "search": "The learned potential PET-MAD with D3 and another learned potential proposed poses from 208 starts and 24 further moves. DFT took a few steps in 10 trials, and went on to relax 3. The search was for the whole molecule, and didn't look for its reactions, whose products may lie much lower. Starts were put in contact, so a barrier may lie between the gas and a structure here.", "known_errors": "Against 5 measured energies of small molecules on RuO₂, IrO₂ and TiN, r²SCAN+rVV10 failed our check. It missed them by 0.47 eV on average (41% of their mean), mostly binding too strongly. The other methods' errors in the energies were 31% in rev-vdW-DF2, 17% in vdW-DF2 and 36% in RPBE. Against the RPA on its own structures, on Cu, Ru, Mo and TiN, r²SCAN+rVV10 bound molecules more strongly by 0.42 eV on average (44%, in 38 cases), and atoms and radicals by 0.45 eV (12%, in 17). rev-vdW-DF2 did so by 21% and 13%. In 70 random cases, two searches that were at least as thorough as this one differed by over 0.05 eV in five (by up to 1.2 eV, or about 50%), and in a sixth only one of them found a minimum with the molecule whole. So a lower structure is missed in a few per cent or more. In 25 cases, 1.3 to 2 times the area moved the energy by 0.02 eV on average (1%), and 0.19 at most. On ten metallic faces two more held layers moved CO's and O's energies by 0.06 eV on average (2%), and by 0.13 at most.", "notes": ["The energies here count from a higher, metastable form."], "adsorption_energy_eV": {"r²SCAN+rVV10": -3.49, "rev-vdW-DF2": -3.56, "vdW-DF2": -3.17, "RPBE": -2.9}, "agreement": "The 4 functionals agree on the sign. They span 0.66 eV, or 19% of r²SCAN+rVV10's value.", "in_r²SCAN+rVV10": {"geometry": {"about": "A bond here is a distance within 0.4 Å of the sum of two covalent radii, or 0.3 Å with H.", "binding": "Its N is bonded to 2 Mo of the surface.", "bonds_to_the_surface": {"adsorbate N (which had bonds to 2 H) to surface Mo (which had 3 N among its neighbours)": {"ang": [2.2], "bond_index_ICOBI": [0.5]}, "adsorbate N (which had bonds to 2 H) to surface Mo (which had 2 N among its neighbours)": {"ang": [2.22], "bond_index_ICOBI": [0.48]}}, "height_of_its_lowest_N_over_the_outermost_Mo_and_N_ang": 1.53, "its_most_changed_bonds_free_and_adsorbed_ang": {"N–H": [[1.026, 1.014], [1.026, 1.017]]}, "angles_free_and_adsorbed_deg": {"at its bonded N": [[102.8], [108.0]]}, "largest_move_in_the_slab_but_for_H_ang": {"N": 0.23}, "shortest_distance_to_its_periodic_images_ang": 10.38}, "parts_of_the_energy_eV": {"straining_the_slab": 0.34, "straining_the_adsorbate": 0.03, "joining_the_two_in_those_shapes": -3.86}, "rVV10's_term_within_the_whole_eV": -0.17, "bader_charges_e": {"net_on_the_adsorbate's_atoms": -0.52, "at_its_closest_bonds_before_and_after": {"surface Mo (which had 3 N among its neighbours)": [0.94, 1.13], "adsorbate N (which had bonds to 2 H)": [-0.67, -1.24], "surface Mo (which had 2 N among its neighbours)": [0.62, 0.87]}}, "dipole_of_the_free_adsorbate_debye": 1.77, "work_function_clean_and_covered_eV": [3.79, 3.64], "d_band_centre_of_the_clean_site_from_the_fermi_level_eV": {"Mo": -0.35}, "moments_muB": {"free_adsorbate": 1.0, "clean_slab": 0.0, "slab_with_the_adsorbate": 0.0, "of_which_on_the_adsorbate_by_hirshfeld": 0.0}, "vibrations": {"about": "Harmonic and unscaled. The slab is fixed. Modes against the surface are rough, and those under 100 cm⁻¹ aren't listed.", "free_per_cm": [3455, 3361, 1531], "adsorbed_per_cm": [3541, 3442, 1524, 753, 695, 598, 447, 270, 224], "change_of_zero_point_energy_on_adsorption_eV": 0.2}, "other_relaxed_structures": [{"binding": "Its N is bonded to 1 Mo of the surface.", "closest_bonds": ["adsorbate N (which had bonds to 2 H) to surface Mo (which had 3 N among its neighbours), 1.98 Å"], "energy_from_the_same_zero_eV": -3.25}], "structure": {"about": "In Å, from the slab's nearest atom, with z along the outward normal.", "cell_ang": [[12.014, 0.0, 0.0], [0.0, 12.014, 0.0], [0.0, 0.0, 23.0]], "adsorbate": ["N -0.29 1.47 1.61", "H -1.15 1.52 2.14", "H 0.49 1.48 2.26"], "nearest_atoms_of_the_slab": ["Mo 0.00 0.00 0.00", "Mo 0.07 2.83 -0.10", "N 1.72 1.43 0.03", "Mo -2.92 3.00 -0.07", "Mo -2.92 -0.05 -0.17", "N -1.39 4.46 0.24", "N -1.41 -1.58 0.27", "Mo -1.38 1.47 -1.83", "N -4.39 1.45 0.24", "Mo 3.19 3.01 -0.07"]}}, "as_the_other_functionals_relaxed_it": {"rev-vdW-DF2": {"lattice_longer_by_percent": 0.3, "bond_from_its_N_to_Mo_ang": 2.2}, "vdW-DF2": {"lattice_longer_by_percent": 2.9, "bond_from_its_N_to_Mo_ang": 2.24}, "RPBE": {"lattice_longer_by_percent": 1.0, "bond_from_its_N_to_Mo_ang": 2.22}}, "orbital_levels_from_the_vacuum_eV": {"about": "An empty level within 1.2 eV of the vacuum is left out.", "r²SCAN+rVV10": {"free_adsorbate": {"highest_filled": -7.51, "lowest_empty": -3.56}}}, "runs_below": "They are those on the slab with its adsorbate, and any that ran out of memory. The references' had like inputs, and are left out with their warnings. The first steps were stopped after six on purpose, which the DFT code can call a failure.", "run_times": ["relaxations with a learned potential, and not DFT (99 atoms): 15 s on one shared H100.", "search for poses with the learned potential PET-MAD-S 1.6.0 and D3 (99 atoms): 437 s on 16 vCPUs (Intel Xeon).", "r²SCAN+rVV10 first steps from several poses in the DFT code, 3 runs (99 atoms): 1,004 to 2,009 s each on 8 vCPUs (Intel Xeon).", "r²SCAN+rVV10 relaxation, 2 runs (99 atoms): 299 to 410 s each on 8 vCPUs (Intel Xeon).", "r²SCAN+rVV10 forces at displaced structures, for vibrations, in the DFT code (99 atoms): 1,465 s on 8 vCPUs (AMD EPYC).", "r²SCAN+rVV10 single point, 2 runs (99 atoms): 409 to 564 s each on 16 vCPUs (Intel Xeon).", "rev-vdW-DF2 relaxation (99 atoms): 234 s on 8 vCPUs (AMD EPYC).", "rev-vdW-DF2 single point (99 atoms): 171 s on 16 vCPUs (Intel Xeon).", "vdW-DF2 relaxation (99 atoms): 541 s on 8 vCPUs (Intel Xeon).", "vdW-DF2 single point (99 atoms): 402 s on 16 vCPUs (Intel Xeon).", "RPBE relaxation (99 atoms): 136 s on 8 vCPUs (AMD EPYC).", "RPBE single point (99 atoms): 156 s on 16 vCPUs (Intel Xeon)."]}